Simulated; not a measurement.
{"material": "Fm-3m TiC(100) on P6₃/mmc AuSn(10-11)", "family": "joints between two conductors", "design": {"substrate": "AuSn", "film": "TiC", "fit": 1}, "method": "One abrupt interface between two stoichiometric slabs in vacuum, at 0 K, with the film strained to the substrate. Indices are on the axes of each space group's standard setting. Each crystal was relaxed beforehand in r²SCAN+rVV10 in VASP. The learned potential PET-MAD ranked its faces and endings, and with D3 chose the arrangement, and but for magnetic metals and some other magnets set the film's thinning and inner displacements and each slab's far face, which DFT holds as they are. r²SCAN+rVV10 in our DFT code (PAW, 480 eV, dipole correction) relaxed up to 6 Å on each side of the interface, and the same atoms of each slab alone, for up to three pairs of endings. The values are those of the pair with the highest work of separation less the cost of its two cuts, which is the potential's less what the bare slabs gain in DFT.", "check_against_measurements": {"summary": "The works were compared with published values for 30 pairs. The 6 pairs of solid elements, whose values rest on estimated surface energies, were 0.27 J/m² off (root mean square), but the 24 of a metal on a carbide, nitride or boride, mostly measured as liquid drops and then raised by 28% (the median by which the solid metals' calculated surface energies exceed their liquids' measured surface tensions), were 1.3 J/m² too high on average, and their differences hardly beat predicting none (1.15 against 1.26 J/m²). The work functions of 41 faces, nearly all of elements, were 0.31 eV off, and 0.11 eV too low on average. Works between other compounds, and the distance, are unchecked. About a fifth of the library was added after this comparison: most of its magnets, ordered alloys and semimetals, every crystal of over 24 atoms, and those with Pr, Nd or a noble gas.", "properties": {"work of separation": {"bar": "missed, with an error in a change of 1.18 J/m², against a bar of 0.45 and 1.44 for predicting no change", "least_change_taken_as_resolved": "1.45 J/m²"}, "contact potential": {"bar": "missed, with an error in a change of 0.41 eV, against a bar of 0.30 and 0.82 for predicting no change", "least_change_taken_as_resolved": "0.45 eV"}}}, "warnings": ["Nothing tests how far the two crystals would react in time, or whether this interface could be grown. Other faces, endings or oxygen contents can give very different values."], "substrate": {"formula": "AuSn", "space_group": "P6_3/mmc", "lattice_lengths_A": [4.334, 4.334, 5.586], "face": "(10-11)", "cells_in_the_ending": 1, "outer_planes_before_relaxing": "AuSn, Sn at 0.5 Å, Au at 1.8 Å", "on_the_relaxed_bare_face": "each element's outermost atom lies at a depth of 0.0 Å for Sn and 0.4 Å for Au", "bare_work_function_eV": 4.4}, "film": {"formula": "TiC", "space_group": "Fm-3m", "lattice_lengths_A": [4.326, 4.326, 4.326], "face": "(100)", "cells_in_the_ending": 1, "outer_planes_before_relaxing": "TiC, TiC at 2.2 Å", "on_the_relaxed_bare_face": "each element's outermost atom lies at a depth of 0.0 Å for C and 0.1 Å for Ti", "note": "The lattice lengths are the unstrained crystal's, and the bare levels the strained film's.", "bare_work_function_eV": 4.64}, "fit": "3 cells of TiC(100) on 1 of AuSn(10-11), with [001] along [1-210], in 29.2 Å² and 52 atoms; the film is strained by +3.7% and +0.2% in the plane and −0.7% along its normal", "values": {"work_of_separation_J_per_m2": 1.9, "shortest_distance_across_A": 2.22, "contact_potential_eV": 0.25}, "standard_errors": {}, "definitions": {"work_of_separation_J_per_m2": "The energy to part the interface into two relaxed slabs, with the film still strained.", "shortest_distance_across_A": "The shortest distance between an atom of the substrate and one of the film.", "contact_potential_eV": "The film's work function less the substrate's, on the bare faces that join."}, "search": ["the learned potential PET-MAD, with D3's dispersion, relaxed 32 placings of 2 pairs of endings, and has a work of separation of 2.19 J/m² for this one", "AuSn ends, before relaxing and in one cell of its face, in AuSn, Sn at 0.5 Å, Au at 1.8 Å", "TiC ends, before relaxing and in one cell of its face, in TiC, TiC at 2.2 Å"], "other_endings": ["in the same DFT with AuSn ending in Au, AuSn at 1.4 Å, Sn at 1.8 Å, which ranks 0.30 J/m² behind: contact potential +0.00 eV and work of separation 1.59 J/m², with a bare work function of 4.65 eV for AuSn and C–Au nearest across (its joined cell's furthest atom, of Sn, moved 0.84 Å)"], "bonding": "shortest distance across 2.22 Å (C–Au, the film's atom first); contacts within 1.17 times their covalent radii and 0.7 Å of both atoms' shortest: C–Au 3.4 per nm² at 2.22 Å, C–Sn 6.9 per nm² at 2.22–2.31 Å", "structure": {"cell_A": [[4.334, 0.0, 0.0], [-2.167, 6.73, 0.0], [0.0, 0.0, 38.4]], "symbols": "Au Sn Au Sn Au Sn Au Sn Au Sn Au Sn Au Sn Au Sn Ti C Ti C Ti C Ti C Ti C Ti C Ti C Ti C Ti C Ti C Ti C Ti C Ti C Ti C Ti C Ti C Ti C Ti C", "substrate_atoms": 16, "positions_from_the_learned_potential_A": [[-0.0, 5.43, 7.51], [2.17, 1.19, 8.3], [0.0, 2.87, 8.62], [2.17, 4.66, 8.95], [-0.0, 0.54, 10.21], [0.0, 3.05, 11.53], [2.17, 4.89, 11.75], [2.17, 0.02, 11.99], [2.17, 2.54, 13.31], [2.17, 5.11, 14.55], [2.17, 0.21, 14.81], [0.0, 2.04, 15.18], [0.0, 4.62, 16.38], [2.16, 0.28, 17.83], [-0.01, 2.03, 18.02], [2.17, 4.06, 17.94], [0.0, 2.2, 30.8], [2.17, 2.2, 30.89], [2.17, 2.2, 28.73], [0.0, 2.2, 28.74], [0.0, 2.2, 26.59], [2.17, 2.2, 26.6], [2.17, 2.2, 24.46], [0.0, 2.2, 24.45], [0.0, 2.19, 22.34], [2.17, 2.2, 22.31], [2.17, 2.19, 20.28], [0.0, 2.21, 20.21], [0.0, 6.68, 30.8], [2.17, 6.68, 30.89], [2.17, 6.69, 28.73], [0.0, 6.68, 28.74], [0.0, 6.69, 26.59], [2.17, 6.68, 26.6], [2.17, 6.69, 24.46], [0.0, 6.68, 24.44], [0.0, 6.69, 22.33], [2.17, 6.68, 22.29], [2.17, 6.69, 20.25], [0.0, 6.68, 20.12], [2.17, 4.44, 30.8], [0.0, 4.44, 30.89], [0.0, 4.44, 28.73], [2.17, 4.44, 28.74], [2.17, 4.44, 26.59], [0.0, 4.44, 26.6], [0.0, 4.44, 24.47], [2.17, 4.44, 24.44], [2.17, 4.44, 22.34], [0.0, 4.45, 22.29], [0.0, 4.45, 20.28], [2.17, 4.45, 20.12]], "relaxed_positions_A": [[-0.0, 5.43, 7.51], [2.17, 1.19, 8.3], [0.0, 2.87, 8.62], [2.17, 4.66, 8.95], [-0.0, 0.54, 10.21], [0.0, 3.05, 11.53], [2.17, 4.89, 11.75], [2.17, 0.02, 11.99], [2.17, 2.54, 13.31], [2.17, 5.1, 14.55], [2.17, 0.2, 14.82], [0.0, 2.04, 15.16], [0.01, 4.61, 16.39], [2.18, 0.29, 17.83], [0.01, 2.04, 18.01], [2.17, 4.07, 17.94], [0.0, 2.2, 30.8], [2.17, 2.21, 30.89], [2.17, 2.21, 28.73], [0.0, 2.2, 28.74], [0.0, 2.21, 26.6], [2.17, 2.21, 26.61], [2.17, 2.21, 24.47], [0.0, 2.21, 24.46], [0.0, 2.2, 22.35], [2.17, 2.21, 22.31], [2.17, 2.21, 20.29], [0.0, 2.22, 20.22], [0.0, 6.69, 30.8], [2.17, 6.69, 30.89], [2.17, 6.69, 28.73], [0.0, 6.69, 28.74], [0.0, 6.69, 26.6], [2.17, 6.69, 26.61], [2.17, 6.69, 24.47], [0.0, 6.69, 24.45], [0.0, 6.69, 22.35], [2.17, 6.69, 22.29], [2.17, 6.71, 20.26], [0.0, 6.69, 20.12], [2.17, 4.45, 30.8], [0.0, 4.45, 30.89], [0.0, 4.45, 28.73], [2.17, 4.45, 28.74], [2.17, 4.45, 26.6], [0.0, 4.45, 26.61], [0.0, 4.45, 24.47], [2.17, 4.45, 24.45], [2.17, 4.45, 22.36], [0.0, 4.45, 22.29], [0.0, 4.45, 20.29], [2.17, 4.46, 20.13]], "largest_force_eV_per_A": 0.034}, "run_times": ["structure search with the learned potential PET-MAD and D3 (52 atoms): 106 s on 16 vCPUs (AMD EPYC).", "r²SCAN+rVV10 relaxation of a slab in our DFT code, 5 runs (16 to 52 atoms): 24 to 95 s each on 16 vCPUs (AMD EPYC).", "r²SCAN+rVV10 single point of a slab in our DFT code, 5 runs (16 to 52 atoms): 19 to 80 s each on 16 vCPUs (AMD EPYC)."]}